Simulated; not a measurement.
{"formula": "CaWBO5", "space_group": "C2/c", "property": "Bader charges", "method": {"name": "r²SCAN+U (U = 3 eV on W), with Bader's analysis of the density", "program": "our DFT code", "known_error": "In our tests on over 100 crystals, our DFT code's and VASP's mean charges of an element differed by 0.01 e in the median, and by about 0.3 e at most, in perchlorates, where our DFT code's match a calculation with all the electrons."}, "notes": ["Sites are numbered by element in the order of the structure's list, and are given only where an element's atoms differ by 0.05 e or more.", "A Bader charge is not an oxidation state: in a salt it's usually smaller, and in an alloy it also counts how the atoms share the space.", "Our own script averages the atoms' charges, and gives any maximum of the density on a bond between two like atoms of a non-metal or metalloid to those atoms.", "The values leave out spin–orbit coupling.", "The remaining notes are on the crystal's structure and ground state.", "The gap in r²SCAN+U may be too narrow, but a U on Mo or W can also open a gap in a crystal that is really a metal.", "The magnetic orders were compared without spin–orbit coupling, which is strong on W, and can change which is lowest.", "r²SCAN+U can choose the wrong magnetic order, or give one to a crystal that really has none.", "A U can give moments to a compound with one d electron that really has none, as it does the metal SrVO₃, and VO₂, whose ions really pair."], "caution": "The crystal's structure or ground state is in some doubt; see the notes after the results.", "values": {"mean_charges_e": {"Ca": 1.62, "W": 2.92, "B": 2.43, "O": -1.39}, "charges_of_unlike_sites_e": {"O1": -1.24, "O2": -1.45, "O3": -1.42}, "mean_basin_volumes_Å3": {"Ca": 11.8, "W": 9.5, "B": 1.2, "O": 12.9}}, "structure": {"cell": {"a": 6.366, "b": 8.403, "c": 7.167, "beta": 114.35}, "sites": [["Ca", "4e", 0, 0.3418, 0.25], ["W", "4a", 0, 0, 0], ["B", "4e", 0, 0.6871, 0.25], ["O", "4e", 0, 0.0763, 0.25], ["O", "8f", 0.0972, 0.2156, 0.6311], ["O", "8f", 0.1796, 0.4232, 0.8953]], "relaxed_in": "r²SCAN+U (U = 3 eV on W)", "starting_structure": "a calculated one from the Alexandria database"}, "ground_state": {"method": "r²SCAN+U", "program": "our DFT code", "energy_above_hull_meV_per_atom": 110, "magnetic_order": "antiferromagnetic"}, "notes_on_the_results": {"notes": ["The remaining notes are on the crystal's structure and ground state.", "The lowest calculated mixture of competing phases rests on the fitted energy of W, with which that metal's compounds are usually off by 0.1 eV for each of its atoms, and seldom by over 0.3. Alloys and other metal-rich compounds of W are left out in r²SCAN+U, and one of them might lower the mixture."]}, "run_times": {"this_property": ["Our DFT code, r²SCAN+U single point with Bader charges (32 atoms, 120 k-points, spin-polarised): 57 s on 16 vCPUs (AMD EPYC)."]}}